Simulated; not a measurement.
{"material": "CaZrO₃/BaTiO₃ on KTaO₃(001)", "family": "junctions of perovskite oxides", "design": {"substrate": "KTaO3", "face": "001", "first": "CaZrO3", "second": "BaTiO3"}, "junction": "CaZrO₃/BaTiO₃ on KTaO₃(001)", "structure": "perovskite", "substrate": "KTaO₃", "face": "(001)", "method": {"program": "dft", "version": "0.2.0 for most permittivities and relaxations of superlattices", "settings": "PAW at 520 eV. Each layer is relaxed in r²SCAN as a strained bulk crystal. Its band edges are those of a dielectric-dependent hybrid, which is PBE0 with its share of exact exchange set once to the inverse of the layer's electronic permittivity in r²SCAN. r²SCAN adds the shifts from a finer k-mesh and from spin–orbit coupling. The potentials at the atoms of an r²SCAN superlattice line up the two layers, whose middles are held while the interfaces relax, and the barriers are the mean of its two interfaces'."}, "check_against_measurements": {"summary": "The barrier for holes was compared with five measured junctions (Schafranek et al., 2011; Treske et al., 2015; Baniecki et al., 2017; Kim et al., 2019; Hoffmann et al., 2026), which are too few for a verdict. Two of the five are photoemission values that their authors think 0.3 and 0.4 eV too small, and two more junctions were left out since laboratories disagree. Its mean error was 0.58 eV in a value, more than the measured values' mean size of 0.34 eV, and 0.43 eV in a change between two junctions, which beats predicting no change (0.73 eV) only through one of the five. Two barriers calculated as 1.1 eV were measured as 0.16 and 0.30 eV, and one calculated as −0.54 eV as 0.15 eV. HSE06, which hadn't been chosen beforehand, did better on the same five, with 0.37 eV in a value and 0.16 eV in a change. The barrier for electrons did worse than predicting no change, with a mean error of 1.2 eV on six junctions, whose values were derived from valence offsets and gaps, or from tunnelling fits that their authors call underestimates (Kim et al., 2017 and 2019; Cho et al., 2021). Alloys and the gaps are unchecked.", "properties": {"barrier for holes": {"bar": "missed, with too few cases, an error in a change of 0.43 eV, against a bar of 0.35 and 0.73 for predicting no change, and an error in a value of 0.58 eV, against a bar of 0.17", "least_change_taken_as_resolved": "0.75 eV"}}, "failed": {"barrier for electrons": "an error in a change of 0.83 eV, against a bar of 0.13 and 0.27 for predicting no change"}}, "warnings": "An alloy is one small ordered cell, the interfaces are undoped, and the atoms don't vibrate. Whether a layer could be grown, or would relax its strain, separate or take another structure, is untested. Each bulk layer keeps a centre of inversion, so a ferroelectric is calculated unpolarised. The superlattice's free planes can polarise. In five junctions with a titanate, barring their moves in the plane changed the r²SCAN line-up by up to 0.05 eV. Relaxed in the DFT code's r²SCAN, eleven alloys' lattice constants lay from 0.1% below to 0.8% above the interpolated ones, so an alloy's strains can be out by that much. Two B cations in equal amounts are in rock-salt order, whose gap may be far from a random alloy's. The layers share an AO plane at one interface and a BO₂ plane at the other, and the barriers are the mean of the two. Those planes leave no charge even where the cations' valences differ, so any electron gas is left out.", "definitions": "The barrier for electrons is the second layer's conduction edge less the first's, and that for holes is the first's valence edge less the second's. Of the four methods, the last is the result, and the only one that the check against measurements speaks of. The substrate only sets the lattice in the plane. Strain is positive under tension, against a lattice that in an alloy is interpolated linearly between calculated ones.", "barriers_from_the_first_layer_into_the_second_eV": {"r²SCAN": {"electrons": -1.933, "holes": -0.415}, "HSE06": {"electrons": -1.93, "holes": -0.433}, "dielectric-dependent hybrid": {"electrons": -2.156, "holes": -0.826}, "that hybrid with spin–orbit coupling": {"electrons": -2.164, "holes": -0.817}}, "calculated_alignment": "straddling (type I)", "layers": [{"material": "CaZrO₃", "is_an_ordered_model_of_an_alloy": false, "strains_along_the_cell_vectors_in_the_plane_percent": [-0.49, -0.49], "principal_strains_in_the_plane_percent": [-0.49, -0.49], "strain_along_the_growth_percent": 0.29, "mean_bonds_A": {"Zr–O": 2.096}, "mean_B_O_B_angles_degrees": {"in the plane": 145.6, "across the plane": 144.7}, "electronic_permittivity_r2scan": 4.26, "share_of_exact_exchange": 0.235, "orbitals_of_the_edges_r2scan": {"valence": {"O 2p": 0.989, "Zr 4p": 0.011}, "conduction": {"O 2p": 0.033, "Zr 4d": 0.967}}, "gap_eV": {"r²SCAN": 4.521, "HSE06": 5.586, "dielectric-dependent hybrid": 6.194, "that hybrid with spin–orbit coupling": 6.178}, "structure_before_relaxing_A": {"symbols": ["O", "O", "O", "O", "O", "O", "O", "O", "O", "O", "O", "O", "Zr", "Zr", "Zr", "Zr", "Ca", "Ca", "Ca", "Ca"], "cell": [[5.643, 0.0, 0.0], [0.0, 5.643, 0.0], [0.0, 0.0, 8.043853]], "positions": [[1.269675, 1.551825, -0.201096], [4.091175, 1.269675, 0.201096], [1.551825, 4.373325, -0.201096], [4.373325, 4.091175, 0.201096], [0.28215, 0.0, 2.010963], [2.53935, 2.8215, 2.010963], [1.269675, 1.551825, 4.223023], [4.091175, 1.269675, 3.82083], [1.551825, 4.373325, 4.223023], [4.373325, 4.091175, 3.82083], [-0.28215, 0.0, 6.03289], [3.10365, 2.8215, 6.03289], [0.0, 0.0, 0.0], [2.8215, 2.8215, 0.0], [0.0, 0.0, 4.021927], [2.8215, 2.8215, 4.021927], [2.8215, 0.0, 2.010963], [0.0, 2.8215, 2.010963], [2.8215, 0.0, 6.03289], [0.0, 2.8215, 6.03289]]}, "structure_after_relaxing_A": {"symbols": ["O", "O", "O", "O", "O", "O", "O", "O", "O", "O", "O", "O", "Zr", "Zr", "Zr", "Zr", "Ca", "Ca", "Ca", "Ca"], "cell": [[5.643, 0.0, 0.0], [0.0, 5.643, 0.0], [0.0, 0.0, 8.043001]], "positions": [[1.115718, 1.703704, 7.587001], [3.937218, 1.117796, 0.456], [1.705782, 4.525204, 7.587001], [4.527282, 3.939296, 0.456], [0.597996, 0.226672, 2.01075], [2.223504, 3.048172, 2.01075], [1.115718, 1.703704, 4.477501], [3.937218, 1.117796, 3.565501], [1.705782, 4.525204, 4.477501], [4.527282, 3.939296, 3.565501], [5.045004, -0.226672, 6.032251], [3.419496, 2.594828, 6.032251], [0.0, 0.0, 0.0], [2.8215, 2.8215, 0.0], [-0.0, -0.0, 4.021501], [2.8215, 2.8215, 4.021501], [2.88298, -0.262074, 2.01075], [-0.06148, 2.559426, 2.01075], [2.76002, 0.262074, 6.032251], [0.06148, 3.083574, 6.032251]]}}, {"material": "BaTiO₃", "is_an_ordered_model_of_an_alloy": false, "strains_along_the_cell_vectors_in_the_plane_percent": [-0.11, -0.11], "principal_strains_in_the_plane_percent": [-0.11, -0.11], "strain_along_the_growth_percent": 0.07, "mean_bonds_A": {"Ti–O": 1.996}, "mean_B_O_B_angles_degrees": {"in the plane": 180.0, "across the plane": 180.0}, "electronic_permittivity_r2scan": 6.04, "share_of_exact_exchange": 0.166, "orbitals_of_the_edges_r2scan": {"valence": {"O 2p": 1.0}, "conduction": {"Ti 3d": 1.0}}, "gap_eV": {"r²SCAN": 2.173, "HSE06": 3.223, "dielectric-dependent hybrid": 3.212, "that hybrid with spin–orbit coupling": 3.197}, "structure_before_relaxing_A": {"symbols": ["O", "O", "O", "O", "O", "O", "O", "O", "O", "O", "O", "O", "Ti", "Ti", "Ti", "Ti", "Ba", "Ba", "Ba", "Ba"], "cell": [[5.643, 0.0, 0.0], [0.0, 5.643, 0.0], [0.0, 0.0, 7.993095]], "positions": [[1.269675, 1.551825, -0.19985], [4.091175, 1.269675, 0.19985], [1.551825, 4.373325, -0.19985], [4.373325, 4.091175, 0.19985], [0.282118, 0.0, 1.998274], [2.539382, 2.8215, 1.998274], [1.269675, 1.551825, 4.196397], [4.091175, 1.269675, 3.796698], [1.551825, 4.373325, 4.196397], [4.373325, 4.091175, 3.796698], [-0.282118, 0.0, 5.994821], [3.103618, 2.8215, 5.994821], [0.0, 0.0, 0.0], [2.8215, 2.8215, 0.0], [0.0, 0.0, 3.996547], [2.8215, 2.8215, 3.996547], [2.8215, 0.0, 1.998274], [0.0, 2.8215, 1.998274], [2.8215, 0.0, 5.994821], [0.0, 2.8215, 5.994821]]}, "structure_after_relaxing_A": {"symbols": ["O", "O", "O", "O", "O", "O", "O", "O", "O", "O", "O", "O", "Ti", "Ti", "Ti", "Ti", "Ba", "Ba", "Ba", "Ba"], "cell": [[5.643, 0.0, 0.0], [0.0, 5.643, 0.0], [0.0, 0.0, 7.993716]], "positions": [[1.410785, 1.410812, 7.993655], [4.232285, 1.410688, 6.1e-05], [1.410715, 4.232312, 7.993655], [4.232215, 4.232188, 6.1e-05], [7.4e-05, 4.6e-05, 1.998429], [2.821426, 2.821546, 1.998429], [1.410785, 1.410812, 3.996919], [4.232285, 1.410688, 3.996797], [1.410715, 4.232312, 3.996919], [4.232215, 4.232188, 3.996797], [5.642926, -4.6e-05, 5.995287], [2.821574, 2.821454, 5.995287], [0.0, 0.0, 0.0], [2.8215, 2.8215, 0.0], [0.0, 0.0, 3.996858], [2.8215, 2.8215, 3.996858], [2.821514, -8e-06, 1.998429], [-1.4e-05, 2.821492, 1.998429], [2.821486, 8e-06, 5.995287], [1.4e-05, 2.821508, 5.995287]]}}], "superlattice": {"thicknesses_A": {"BaTiO₃": 22.0, "CaZrO₃": 26.1}, "atoms_held": [1, 3, 6, 8, 11, 14, 17, 20, 23, 26, 29, 31, 34, 36, 39, 42, 45, 48, 51, 53, 56, 59, 63, 66, 70, 73, 76, 79, 82, 85, 89, 92, 95, 98, 102, 105, 108, 111, 115, 118], "structure_before_relaxing_A": {"symbols": ["O", "O", "O", "O", "O", "O", "O", "O", "O", "O", "O", "O", "O", "O", "O", "O", "O", "O", "O", "O", "O", "O", "O", "O", "O", "O", "O", "O", "O", "O", "O", "O", "O", "Ti", "Ti", "Ti", "Ti", "Ti", "Ti", "Ti", "Ti", "Ti", "Ti", "Ti", "Ba", "Ba", "Ba", "Ba", "Ba", "Ba", "Ba", "Ba", "Ba", "Ba", "Ba", "O", "O", "O", "O", "O", "O", "O", "O", "O", "O", "O", "O", "O", "O", "O", "O", "O", "O", "O", "O", "O", "O", "O", "O", "O", "O", "O", "O", "O", "O", "O", "O", "O", "O", "O", "O", "O", "O", "O", "Zr", "Zr", "Zr", "Zr", "Zr", "Zr", "Zr", "Zr", "Zr", "Zr", "Zr", "Zr", "Zr", "Ca", "Ca", "Ca", "Ca", "Ca", "Ca", "Ca", "Ca", "Ca", "Ca", "Ca", "Ca", "Ca"], "cell": [[5.643, 0.0, 0.0], [0.0, 5.643, 0.0], [0.0, 0.0, 48.122472]], "positions": [[1.410785, 1.410812, 48.122411], [1.410785, 1.410812, 7.993655], [1.410785, 1.410812, 15.987371], [4.232285, 1.410688, 7.993777], [4.232285, 1.410688, 15.987493], [1.410715, 4.232312, 48.122411], [1.410715, 4.232312, 7.993655], [1.410715, 4.232312, 15.987371], [4.232215, 4.232188, 7.993777], [4.232215, 4.232188, 15.987493], [7.4e-05, 4.6e-05, 1.998429], [7.4e-05, 4.6e-05, 9.992145], [7.4e-05, 4.6e-05, 17.985861], [2.821426, 2.821546, 1.998429], [2.821426, 2.821546, 9.992145], [2.821426, 2.821546, 17.985861], [1.410785, 1.410812, 3.996919], [1.410785, 1.410812, 11.990635], [1.410785, 1.410812, 19.984351], [4.232285, 1.410688, 3.996797], [4.232285, 1.410688, 11.990513], [4.232285, 1.410688, 19.984229], [1.410715, 4.232312, 3.996919], [1.410715, 4.232312, 11.990635], [1.410715, 4.232312, 19.984351], [4.232215, 4.232188, 3.996797], [4.232215, 4.232188, 11.990513], [4.232215, 4.232188, 19.984229], [5.642926, 5.642954, 5.995287], [5.642926, 5.642954, 13.989003], [2.821574, 2.821454, 5.995287], [2.821574, 2.821454, 13.989003], [2.821574, 2.821454, 21.982719], [-0.0, -0.0, -0.0], [-0.0, -0.0, 7.993716], [-0.0, -0.0, 15.987432], [2.8215, 2.8215, 7.993716], [2.8215, 2.8215, 15.987432], [-0.0, -0.0, 3.996858], [-0.0, -0.0, 11.990574], [-0.0, -0.0, 19.98429], [2.8215, 2.8215, 3.996858], [2.8215, 2.8215, 11.990574], [2.8215, 2.8215, 19.98429], [2.821514, 5.642992, 1.998429], [2.821514, 5.642992, 9.992145], [2.821514, 5.642992, 17.985861], [5.642986, 2.821492, 1.998429], [5.642986, 2.821492, 9.992145], [5.642986, 2.821492, 17.985861], [2.821486, 8e-06, 5.995287], [2.821486, 8e-06, 13.989003], [1.4e-05, 2.821508, 5.995287], [1.4e-05, 2.821508, 13.989003], [1.4e-05, 2.821508, 21.982719], [1.115718, 1.703704, 23.537469], [1.115718, 1.703704, 31.58047], [1.115718, 1.703704, 39.623471], [3.937218, 1.117796, 24.449469], [3.937218, 1.117796, 32.49247], [3.937218, 1.117796, 40.535471], [3.937218, 1.117796, 0.456], [1.705782, 4.525204, 23.537469], [1.705782, 4.525204, 31.58047], [1.705782, 4.525204, 39.623471], [4.527282, 3.939296, 24.449469], [4.527282, 3.939296, 32.49247], [4.527282, 3.939296, 40.535471], [4.527282, 3.939296, 0.456], [0.597996, 0.226672, 26.004219], [0.597996, 0.226672, 34.04722], [0.597996, 0.226672, 42.090221], [2.223504, 3.048172, 26.004219], [2.223504, 3.048172, 34.04722], [2.223504, 3.048172, 42.090221], [1.115718, 1.703704, 28.47097], [1.115718, 1.703704, 36.513971], [1.115718, 1.703704, 44.556972], [3.937218, 1.117796, 27.55897], [3.937218, 1.117796, 35.601971], [3.937218, 1.117796, 43.644972], [1.705782, 4.525204, 28.47097], [1.705782, 4.525204, 36.513971], [1.705782, 4.525204, 44.556972], [4.527282, 3.939296, 27.55897], [4.527282, 3.939296, 35.601971], [4.527282, 3.939296, 43.644972], [5.045004, 5.416328, 21.982719], [5.045004, 5.416328, 30.02572], [5.045004, 5.416328, 38.068721], [5.045004, 5.416328, 46.111722], [3.419496, 2.594828, 30.02572], [3.419496, 2.594828, 38.068721], [3.419496, 2.594828, 46.111722], [-0.0, -0.0, 23.993469], [-0.0, -0.0, 32.03647], [-0.0, -0.0, 40.079471], [2.8215, 2.8215, 23.993469], [2.8215, 2.8215, 32.03647], [2.8215, 2.8215, 40.079471], [2.8215, 2.8215, -0.0], [-0.0, -0.0, 28.01497], [-0.0, -0.0, 36.057971], [-0.0, -0.0, 44.100972], [2.8215, 2.8215, 28.01497], [2.8215, 2.8215, 36.057971], [2.8215, 2.8215, 44.100972], [2.88298, 5.380926, 26.004219], [2.88298, 5.380926, 34.04722], [2.88298, 5.380926, 42.090221], [5.58152, 2.559426, 26.004219], [5.58152, 2.559426, 34.04722], [5.58152, 2.559426, 42.090221], [2.76002, 0.262074, 21.982719], [2.76002, 0.262074, 30.02572], [2.76002, 0.262074, 38.068721], [2.76002, 0.262074, 46.111722], [0.06148, 3.083574, 30.02572], [0.06148, 3.083574, 38.068721], [0.06148, 3.083574, 46.111722]]}, "structure_after_relaxing_A": {"symbols": ["O", "O", "O", "O", "O", "O", "O", "O", "O", "O", "O", "O", "O", "O", "O", "O", "O", "O", "O", "O", "O", "O", "O", "O", "O", "O", "O", "O", "O", "O", "O", "O", "O", "Ti", "Ti", "Ti", "Ti", "Ti", "Ti", "Ti", "Ti", "Ti", "Ti", "Ti", "Ba", "Ba", "Ba", "Ba", "Ba", "Ba", "Ba", "Ba", "Ba", "Ba", "Ba", "O", "O", "O", "O", "O", "O", "O", "O", "O", "O", "O", "O", "O", "O", "O", "O", "O", "O", "O", "O", "O", "O", "O", "O", "O", "O", "O", "O", "O", "O", "O", "O", "O", "O", "O", "O", "O", "O", "O", "Zr", "Zr", "Zr", "Zr", "Zr", "Zr", "Zr", "Zr", "Zr", "Zr", "Zr", "Zr", "Zr", "Ca", "Ca", "Ca", "Ca", "Ca", "Ca", "Ca", "Ca", "Ca", "Ca", "Ca", "Ca", "Ca"], "cell": [[5.643, 0.0, 0.0], [0.0, 5.643, 0.0], [0.0, 0.0, 48.122472]], "positions": [[1.213499, 1.504455, 47.761329], [1.410785, 1.410812, 7.993655], [1.34782, 1.392036, 15.985666], [4.232285, 1.410688, 7.993777], [4.175363, 1.430204, 16.001434], [1.520178, 4.421902, 47.744965], [1.410715, 4.232312, 7.993655], [1.354334, 4.247935, 15.973541], [4.232215, 4.232188, 7.993777], [4.172035, 4.211187, 15.995659], [0.10219, -0.009311, 2.028808], [7.4e-05, 4.6e-05, 9.992145], [0.002049, -0.034149, 17.981228], [2.746203, 2.812396, 2.017322], [2.821426, 2.821546, 9.992145], [2.757255, 2.819292, 17.982478], [1.468614, 1.410159, 4.034623], [1.410785, 1.410812, 11.990635], [1.39344, 1.321392, 20.05063], [4.280549, 1.384387, 3.976244], [4.232285, 1.410688, 11.990513], [4.23392, 1.375105, 19.884416], [1.450077, 4.189589, 4.035581], [1.410715, 4.232312, 11.990635], [1.443708, 4.216756, 20.092696], [4.272303, 4.239511, 3.97494], [4.232215, 4.232188, 11.990513], [4.168207, 4.2145, 19.966598], [5.645502, 5.636559, 6.019442], [5.642926, 5.642954, 13.989003], [2.844967, 2.815003, 6.006036], [2.821574, 2.821454, 13.989003], [2.945861, 2.59218, 21.90129], [-0.094254, 0.034945, -0.169051], [0.0, 0.0, 7.993716], [0.092121, 0.003027, 15.986128], [2.8215, 2.8215, 7.993716], [2.90767, 2.828492, 15.988301], [-0.08847, -0.017433, 3.958249], [0.0, 0.0, 11.990574], [-0.024889, 0.110413, 19.990207], [2.713004, 2.80544, 4.03271], [2.8215, 2.8215, 11.990574], [2.834628, 2.929214, 19.994852], [2.793654, 5.620907, 2.040429], [2.821514, 5.642992, 9.992145], [2.821917, 5.662683, 17.966908], [5.614322, 2.789161, 2.038965], [5.642986, 2.821492, 9.992145], [5.653048, 2.842119, 17.973524], [2.810042, -0.007564, 6.017165], [2.821486, 8e-06, 13.989003], [-0.021081, 2.813901, 6.015726], [1.4e-05, 2.821508, 13.989003], [0.008247, 2.886537, 21.903782], [1.082312, 1.794267, 23.929788], [1.115718, 1.703704, 31.58047], [1.122562, 1.704293, 39.606973], [4.015163, 1.185617, 24.363962], [3.937218, 1.117796, 32.49247], [3.947813, 1.138608, 40.535746], [4.115167, 1.184046, 0.089971], [1.863608, 4.660116, 23.552474], [1.705782, 4.525204, 31.58047], [1.697727, 4.527018, 39.606157], [4.554187, 3.983414, 24.414798], [4.527282, 3.939296, 32.49247], [4.514925, 3.961967, 40.543895], [4.456055, 4.093715, 0.065934], [0.615342, 0.148516, 26.040889], [0.597996, 0.226672, 34.04722], [0.621336, 0.249444, 42.074768], [2.282154, 3.119322, 26.03049], [2.223504, 3.048172, 34.04722], [2.19781, 3.072759, 42.066436], [1.152573, 1.692931, 28.46609], [1.115718, 1.703704, 36.513971], [1.06155, 1.781625, 44.524624], [3.964772, 1.124646, 27.537965], [3.937218, 1.117796, 35.601971], [3.956202, 1.165181, 43.61115], [1.707542, 4.504409, 28.530068], [1.705782, 4.525204, 36.513971], [1.74975, 4.597945, 44.526492], [4.569585, 3.924806, 27.592616], [4.527282, 3.939296, 35.601971], [4.51012, 3.990871, 43.647904], [5.330187, 5.663735, 21.923669], [5.04001, 5.421803, 30.037285], [5.045004, 5.416328, 38.068721], [5.15701, 5.507103, 46.104636], [3.44177, 2.587824, 30.037276], [3.419496, 2.594828, 38.068721], [3.345637, 2.619015, 46.050368], [0.101259, -0.014854, 24.035231], [0.0, 0.0, 32.03647], [0.002101, 0.010542, 40.066244], [2.812885, 2.832282, 24.044922], [2.8215, 2.8215, 32.03647], [2.817894, 2.831316, 40.066226], [2.82287, 2.865487, -0.090345], [0.017272, -0.002481, 28.037796], [0.0, 0.0, 36.057971], [0.030063, 0.021667, 44.05725], [2.856868, 2.840361, 28.035781], [2.8215, 2.8215, 36.057971], [2.787841, 2.832372, 44.055713], [2.935516, 5.427078, 25.943554], [2.88298, 5.380926, 34.04722], [2.905276, 5.391994, 42.087752], [5.631309, 2.554589, 25.999928], [5.58152, 2.559426, 34.04722], [5.556042, 2.574831, 42.097429], [2.891721, 0.145942, 21.719624], [2.762537, 0.268583, 30.03812], [2.76002, 0.262074, 38.068721], [2.771818, 0.229811, 46.178693], [0.083547, 3.087863, 30.013453], [0.06148, 3.083574, 38.068721], [0.002624, 3.062263, 46.176067]]}}, "run_times": ["r²SCAN relaxation of a strained layer in the DFT code, 4 runs (20 atoms): 16 to 62 s each on 16 vCPUs (AMD EPYC, Intel Xeon).", "r²SCAN bands and permittivity of a strained layer in the DFT code, 2 runs (20 atoms): 45 to 61 s each on 16 vCPUs (AMD EPYC).", "r²SCAN, HSE06, dielectric-dependent hybrid and spin–orbit levels of a strained layer in the DFT code, 2 runs (20 atoms): 83 to 120 s each on 16 vCPUs (AMD EPYC).", "r²SCAN relaxation of the superlattice (120 atoms): 237 s on 16 vCPUs (AMD EPYC)."]}